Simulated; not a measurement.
{"formula": "CaIn8Bi6", "space_group": "R-3", "property": "relaxed structure and formation energy", "method": {"name": "r²SCAN+rVV10", "program": "our DFT code"}, "notes": ["The values with spin–orbit coupling rest on a further run, with no atom moved. All the others leave it out. In our tests on six compounds, our DFT code and VASP differed by 0.01 eV per atom on average in the coupling's effect on the formation energy.", "The hull is built from a list of measured and predicted phases of these elements, in the same method. Most of those were relaxed by a learned potential and then loosely by DFT, which in a few left the potential's cell as it was.", "Without spin–orbit coupling, which lowers free atoms of Tl, Pb, Bi and Po, the cohesive energy is too high.", "The states at the Fermi level are averaged over about 0.1 eV.", "A label such as In1 counts that element's sites, in the structure's order.", "The formation energy is relative to fcc Ca, fcc In and rhombohedral Bi.", "Our list of phases has no other structure of this formula, so none was compared."], "values": {"formation_energy_eV_per_atom": -0.091, "energy_above_hull_meV_per_atom": 69, "cohesive_energy_eV_per_atom": 2.67, "band_gap_eV": 0.0, "states_at_fermi_level_per_eV_per_atom": 0.4, "unenhanced_sommerfeld_coefficient_mJ_per_K2_per_mol_of_atoms": 0.95, "density_g_per_cm3": 7.62, "volume_Å3_per_atom": 32.13, "magnetic_order": "none", "formation_energy_with_spin_orbit_eV_per_atom": -0.074, "band_gap_with_spin_orbit_eV": 0.0, "states_at_fermi_level_with_spin_orbit_per_eV_per_atom": 0.42, "dimensions_of_bonding": 3, "is_polar": false, "nearest_neighbours_Å": {"In–Bi": 3.07, "Ca–Bi": 3.39}, "neighbours": {"Ca": "6 Bi at 3.39 Å and 6 In at 3.81 Å", "In1": "6 Bi (3 at 3.29 and 3 at 3.30 Å) [octahedron, angles 79 to 100°]", "In2": "4 Bi at 3.07 to 3.11 Å, 3 In (1 at 3.57 and 2 at 3.65 Å) and 1 Ca at 3.81 Å", "Bi": "6 In at 3.07 to 3.30 Å and 1 Ca at 3.39 Å"}, "lowest_mixture_of_other_formulas": [{"formula": "InBi", "space_group": "F-43m", "share_of_atoms": 0.533, "formation_energy_eV_per_atom": -0.04, "structure_is_from": "the Materials Project"}, {"formula": "CaIn2Bi2", "space_group": "P6_3/mmc", "share_of_atoms": 0.333, "formation_energy_eV_per_atom": -0.416, "structure_is_by_analogy": true}, {"formula": "In", "share_of_atoms": 0.133}], "energy_above_that_mixture_meV_per_atom": 69}, "structure": {"cell": {"a": 8.835, "c": 21.39}, "sites": [["Ca", "3a", 0, 0, 0], ["In", "6c", 0, 0, 0.3337], ["In", "18f", 0.0012, 0.3245, 0.1175], ["Bi", "18f", 0.0001, 0.341, 0.9277]], "relaxed_in": "r²SCAN+rVV10", "before_relaxation": {"source": "a calculated one from the Alexandria database", "space_group": "R-3", "cell": {"a": 8.995, "c": 21.483}, "sites": [["Ca", "3a", 0, 0, 0], ["In", "6c", 0, 0, 0.3328], ["In", "18f", 0.0009, 0.3254, 0.1171], ["Bi", "18f", 0.0002, 0.3402, 0.9295]]}}, "notes_on_the_results": {"notes": ["DFT reaches this structure both by itself and after a learned potential has taken the relaxation's first steps. No distortion of lower symmetry was looked for, except any that an order of spins or orbitals brings, so the crystal may be unstable against one.", "The InBi in the mixture lies 13 meV per atom below a measured form, which is in space group P4/nmm (COD 9008957).", "No moments survive from a start with parallel spins."], "on_the_method": {"known_error": "On compounds with a large volume per atom in our tests, it missed measured formation enthalpies by 0.06 eV per atom and volumes by 1.7% on average. Its competing phases and elements may have used any of our builds. Put on one zero, their energies agreed within 0.13 meV per atom in nine of ten, but about one magnetic run in fifty ended in another state."}}, "run_times": {"relaxation_and_ground_state": ["The learned potential PET-MAD, first guess at the structure, which DFT may not use (15 atoms): 10 s on 4 vCPUs (Intel Xeon).", "Our DFT code, r²SCAN+rVV10 single point, 3 runs (15 atoms): from 13 s (4×4×4 k-mesh, light settings) to 35 s (3×3×3 k-mesh, spin-polarised) on 4 vCPUs, summing to 66 s.", "Our DFT code, r²SCAN+rVV10 single point, 2 runs (15 atoms): 9 s (4×4×4 k-mesh, spin-polarised, light settings) and 12 s (6×6×6 k-mesh) on 16 vCPUs (AMD EPYC).", "Our DFT code, r²SCAN+rVV10 relaxation, 2 runs (15 atoms): 7 s (3×3×3 k-mesh, 4 steps) and 13 s (98 k-points, 7 steps) on 16 vCPUs (AMD EPYC).", "Our DFT code, r²SCAN+rVV10 single point with band energies (15 atoms, 98 k-points, bands at 88 k-points): 16 s on 16 vCPUs (AMD EPYC).", "Our DFT code, r²SCAN+rVV10 single point with density of states (15 atoms, 50 k-points, 400-point k-mesh for the density of states): 14 s on 16 vCPUs (AMD EPYC).", "Our DFT code, r²SCAN+rVV10+SOC single point with density of states (15 atoms, 50 k-points, 400-point k-mesh for the density of states): 38 s on 16 vCPUs (AMD EPYC).", "Together these used 34 vCPU-minutes."]}}